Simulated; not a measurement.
{"what": "Decomposition of NCCHO in the gas", "formula": "C2HNO", "about": "The first step by which one uncharged molecule falls into two, in the gas, which competes with atomic layer deposition. Routes of several steps, chains of radicals, reactions between molecules and those on surfaces weren't searched, and any of them can be far faster. The molecule is a precursor, a co-reactant or a possible by-product of a cycle that deposits a conductor, and may never have been made. Formulas show which atoms are joined, and no multiple bonds.", "method": {"program": "The DFT code, in Gaussian basis sets, with all electrons and scalar relativity (X2C), but for the values that are marked as in plane waves.", "search": "The learned potential OrbMol-v2 searched each species' shapes, conformers and spins. It also ranked the breaking of every bond outside a ring, and the usual eliminations, in which an atom or group moves through a ring of up to six to another that then leaves. It sought the saddles of up to six with low products. DFT followed the loss of each ligand from a metal, and what the potential found likeliest of the rest. Retro-ene steps, those that break two bonds of a ring, and most within one alkyl group weren't searched.", "structures": "The lowest few forms of each low spin, and the saddles, were relaxed in PBE0-D3(BJ), which also gave the harmonic vibrations. That used x2c-TZVPPall on C and H, and the energies' basis on other atoms.", "energies": "Single points on those structures, each with a search for lower electronic states, in x2c-TZVPPall (quadruple zeta from K on) with added diffuse functions, and with no counterpoise correction. Open shells are unrestricted, and so is a singlet where that lowers it. Each species has the spin that is lowest in ωB97M-V, which is the main method, and a saddle has the molecule's. ωB97M(2) is a double hybrid, which can fail badly for a partly filled d shell.", "CCSD(T)": "On restricted Hartree–Fock orbitals, in x2c-TZVPPall, plus MP2's change on going to x2c-QZVPPall with added diffuse functions. Hf to Hg instead have cc-pwCVTZ-PP and cc-pwCVQZ-PP, with core potentials. The valence is correlated, with any shells just under it. It isn't extrapolated to a complete basis.", "plane_waves": "Four functionals that are used on metals' surfaces are shown for comparison, and enter no rate. They are PAW single points on the same structures and spins, with 10 Å or more between periodic images, and cutoffs centred on 510 or 570 eV. RPBE has no dispersion, and optB88-vdW is close kin to rev-vdW-DF2, so their agreement shows little.", "thermal_terms": "An ideal gas of rigid rotors with unscaled harmonic vibrations, in one conformer. The entropy of modes under about 100 cm⁻¹ is damped by Grimme's formula. All the methods share these terms, and the spin–orbit shift.", "charges_and_bond_orders": "Intrinsic charges come from the DFT code's own form of intrinsic atomic orbitals, and bond orders are Wiberg–Mayer indices in similar orbitals.", "rates": "A channel with a saddle has transition-state theory's rate, with no tunnelling. One without is a rough ceiling, as no path was calculated: the equilibrium constant, times the rate at which its products would rejoin at every collision of hard spheres 5 Å across. That ceiling and kT/h cap every channel. A barrier to rejoining, a change of spin or the need to line up can make the real rate lower by powers of ten. Each is then slowed to 100 Pa of N2 by Lindemann and Hinshelwood's formula, with strong collisions and harmonic states. They're forward rates alone, and an error of 10 kJ/mol changes one 8-fold at 300 °C. The shared entropies' error can be tenfold too, and isn't in the spread."}, "check_against_measurements": "A check on 9 measured activation energies (of β-hydride elimination from alkyls of B, Al and Ga, and of the decay of SiH4, Si2H6 and GeH4) missed its marks, as only 5 gave a saddle in PBE0. With ωB97M-V added for such saddles, 9 of the same cases give one, and ωB97M-V is off by a mean of 10 kJ/mol (6.3%), and most on Si2H6, whose saddle lies under its products. Its changes between like molecules are 83% off, and too few are clear for a verdict. On 36 measured main-group bond enthalpies (nearly all to H, halogens or alkyls, and none of them to Ga or In), ωB97M-V is off by a mean of 10 kJ/mol (3.1%), and passes the marks that were set beforehand. Those had too few cases like this molecule's fastest channel to check it. Against 5 measured rates of silanes' and aluminium alkyls' eliminations at high pressure, the rates were off by a mean factor of 18.1 in ωB97M-V, 19.8 in PBE0-D3(BJ) and 86.0 in r²SCAN-D4. As free-energy barriers, in ωB97M-V, 8 differences between them of over 0.2 eV (0.68 on average) were 29% off, and 100% had the right sign. So ωB97M-V missed our pass mark (tenfold, with differences under 50% off and 85% right in sign). No transition metal's rate was checked, nor the slowing at low pressure.", "searched": {"starts_of_the_molecule": 16, "channels_ranked_by_the_learned_potential": 5, "saddles_sought": 1, "saddles_that_it_found": 1}, "doubts": ["A molecule with a ring or a multiple bond often falls apart fastest by a shift of hydrogen, a retro-ene step or its ring's opening, which the total lacks.", "Some of these results are doubtful; see the notes after them."], "channels": [{"reaction": "NCCHO → HCN + CO", "how": "H and C join and leave the same C", "products_less_the_molecule": {"enthalpy_at_298_K_kJ_per_mol": {"ωB97M-V": -30.2, "PBE0-D3(BJ)": 6.9, "r²SCAN-D4": 3.0, "ωB97M(2)": -32.0, "CCSD(T)": -34.8}, "agreement": "They disagree on its sign, and span 42 kJ/mol, or 138% of ωB97M-V's.", "the_same_in_plane_waves": {"rev-vdW-DF2": 3.5, "r²SCAN+rVV10": 3.7, "optB88-vdW": -1.4, "RPBE": -10.2}, "PBE0-D3(BJ)_entropy_at_298_K_and_1_bar_J_per_mol_K": 128}, "saddle": {"notes": "It's the lowest of 16 tries with the learned potential, refined in PBE0-D3(BJ). It was followed downhill to both sides in PBE0-D3(BJ).", "over_the_molecule": {"enthalpy_at_298_K_kJ_per_mol": {"ωB97M-V": 267.2, "PBE0-D3(BJ)": 275.1, "r²SCAN-D4": 258.9, "ωB97M(2)": 270.1, "CCSD(T)": 270.6}, "agreement": "They agree on its sign, and span 16 kJ/mol, or 6% of ωB97M-V's.", "the_same_in_plane_waves": {"rev-vdW-DF2": 248.7, "r²SCAN+rVV10": 258.1, "optB88-vdW": 247.9, "RPBE": 243.6}, "PBE0-D3(BJ)_entropy_at_298_K_and_1_bar_J_per_mol_K": 22}, "in_PBE0-D3(BJ)": {"imaginary_wavenumber_cm⁻¹": 1418, "breaking": [{"bond": "C–H", "length_Å": 1.103, "PBE0_order": 0.77}, {"bond": "C–C", "length_Å": 2.244, "PBE0_order": 0.45}], "forming": [{"bond": "C–H", "length_Å": 1.793, "PBE0_order": 0.09}], "atoms_Å": "N 0.000 0.000 0.000; C -0.138 0.381 -1.087; C -1.069 1.022 -3.025; H 0.003 0.990 -2.767; O -2.194 0.980 -3.087"}}, "forward_rate_at_300_°C": {"log10_per_s_in_100_Pa_of_N2": {"ωB97M-V": -11.4, "PBE0-D3(BJ)": -12.0, "r²SCAN-D4": -10.7, "ωB97M(2)": -11.6, "CCSD(T)": -11.6}, "in_ωB97M-V": {"at_high_pressure": {"log10_per_s": -10.2, "Arrhenius_energy_kJ_per_mol": 270, "log10_of_the_prefactor_per_s": 14.4}, "log10_of_the_share_of_10_Pa_of_this_reactant_that_this_step_alone_would_split_at_equilibrium": 0.0}}}, {"reaction": "NCCHO → NCCO + H", "how": "a covalent bond breaks", "products_less_the_molecule": {"enthalpy_at_298_K_kJ_per_mol": {"ωB97M-V": 379.9, "PBE0-D3(BJ)": 362.4, "r²SCAN-D4": 353.9, "ωB97M(2)": 380.2, "CCSD(T)": 381.7}, "agreement": "They agree on its sign, and span 28 kJ/mol, or 7% of ωB97M-V's.", "the_same_in_plane_waves": {"rev-vdW-DF2": 362.7, "r²SCAN+rVV10": 354.1, "optB88-vdW": 359.8, "RPBE": 342.2}, "PBE0-D3(BJ)_entropy_at_298_K_and_1_bar_J_per_mol_K": 116}, "ceiling_on_the_forward_rate_at_300_°C": {"log10_per_s_in_100_Pa_of_N2": {"ωB97M-V": -20.3, "PBE0-D3(BJ)": -18.8, "r²SCAN-D4": -18.1, "ωB97M(2)": -20.3, "CCSD(T)": -20.4}, "in_ωB97M-V": {"at_high_pressure": {"log10_per_s": -17.8, "Arrhenius_energy_kJ_per_mol": 382, "log10_of_the_prefactor_per_s": 17.0}, "log10_of_the_share_of_10_Pa_of_this_reactant_that_this_step_alone_would_split_at_equilibrium": -12.2}}}, {"reaction": "NCCHO → HCO + CN", "how": "a covalent bond breaks", "products_less_the_molecule": {"enthalpy_at_298_K_kJ_per_mol": {"ωB97M-V": 456.0, "PBE0-D3(BJ)": 447.7, "r²SCAN-D4": 425.3, "ωB97M(2)": 443.0, "CCSD(T)": 428.2}, "agreement": "They agree on its sign, and span 31 kJ/mol, or 7% of ωB97M-V's.", "the_same_in_plane_waves": {"rev-vdW-DF2": 429.4, "r²SCAN+rVV10": 426.0, "optB88-vdW": 423.7, "RPBE": 406.3}, "PBE0-D3(BJ)_entropy_at_298_K_and_1_bar_J_per_mol_K": 156}, "ceiling_on_the_forward_rate_at_300_°C": {"log10_per_s_in_100_Pa_of_N2": {"ωB97M-V": -26.7, "PBE0-D3(BJ)": -26.0, "r²SCAN-D4": -24.1, "ωB97M(2)": -25.6, "CCSD(T)": -24.4}, "in_ωB97M-V": {"at_high_pressure": {"log10_per_s": -23.4, "Arrhenius_energy_kJ_per_mol": 454, "log10_of_the_prefactor_per_s": 18.0}, "log10_of_the_share_of_10_Pa_of_this_reactant_that_this_step_alone_would_split_at_equilibrium": -14.7}}}], "these_channels_together": {"conditions": "10 Pa of the vapour in 100 Pa of N2. In ωB97M-V at 300 °C the fastest is NCCHO → HCN + CO, which has the rate of its saddle. It's for single molecules, with no oligomer counted.", "fastest_of_them_at_300_°C": "the same in every method", "log10_of_the_forward_rate_per_s": {"100 °C": {"ωB97M-V": -24.1, "PBE0-D3(BJ)": -25.1, "r²SCAN-D4": -23.0, "ωB97M(2)": -24.5, "CCSD(T)": -24.5}, "200 °C": {"ωB97M-V": -16.4, "PBE0-D3(BJ)": -17.2, "r²SCAN-D4": -15.5, "ωB97M(2)": -16.6, "CCSD(T)": -16.7}, "300 °C": {"ωB97M-V": -11.4, "PBE0-D3(BJ)": -12.0, "r²SCAN-D4": -10.7, "ωB97M(2)": -11.6, "CCSD(T)": -11.6}, "400 °C": {"ωB97M-V": -7.9, "PBE0-D3(BJ)": -8.4, "r²SCAN-D4": -7.3, "ωB97M(2)": -8.1, "CCSD(T)": -8.1}}, "spread_across_methods_in_powers_of_ten": {"100 °C": 2.1, "200 °C": 1.6, "300 °C": 1.3, "400 °C": 1.1}, "°C_at_which_the_forward_rate_reaches_0.01_per_s": {"ωB97M-V": 700, "PBE0-D3(BJ)": 725, "r²SCAN-D4": 670, "ωB97M(2)": 710, "CCSD(T)": 710}, "°C_at_which_NCCHO → HCN + CO_alone_would_split_1%_of_10_Pa_of_its_reactant_at_equilibrium": {"ωB97M-V": "under 25", "PBE0-D3(BJ)": "under 25", "r²SCAN-D4": "under 25", "ωB97M(2)": "under 25", "CCSD(T)": "under 25"}}, "species": [{"species": "NCCHO", "spin_in_ωB97M-V": "singlet", "in_PBE0-D3(BJ)": {"bond_lengths_Å": {"C–N": [1.15], "C–C": [1.47], "C–H": [1.1], "C–O": [1.2]}, "dipole_moment_D": 2.45, "highest_filled_level_eV": -9.24, "orbital_gap_eV": 6.11, "zero_point_energy_kJ_per_mol": 70.0, "entropy_at_298_K_J_per_mol_K": 271, "atoms_Å": "N 0.000 0.000 0.000; C -0.444 0.293 -1.019; C -0.957 0.660 -2.343; H -0.198 0.642 -3.141; O -2.101 0.951 -2.529"}}, {"species": "H", "spin_in_ωB97M-V": "doublet"}, {"species": "NCCO", "spin_in_ωB97M-V": "doublet", "in_PBE0-D3(BJ)": {"bond_lengths_Å": {"C–N": [1.16], "C–C": [1.41], "C–O": [1.17]}, "atoms_Å": "N 0.000 0.000 0.000; C -0.392 -1.055 -0.273; C -0.623 -2.333 -0.821; O -1.379 -3.211 -0.662"}}, {"species": "HCO", "spin_in_ωB97M-V": "doublet", "in_PBE0-D3(BJ)": {"bond_lengths_Å": {"C–H": [1.12], "C–O": [1.17]}, "atoms_Å": "C 0.000 0.000 0.000; H 0.622 0.402 -0.844; O -0.229 -1.132 0.178"}}, {"species": "CN", "spin_in_ωB97M-V": "doublet", "in_PBE0-D3(BJ)": {"bond_lengths_Å": {"C–N": [1.16]}, "atoms_Å": "C 0.000 0.000 0.000; N -1.148 -0.074 -0.150"}}, {"species": "HCN", "spin_in_ωB97M-V": "singlet", "in_PBE0-D3(BJ)": {"bond_lengths_Å": {"C–H": [1.07], "C–N": [1.15]}, "atoms_Å": "C 0.000 0.000 0.000; H 0.441 0.814 -0.533; N -0.473 -0.873 0.571"}}, {"species": "CO", "spin_in_ωB97M-V": "singlet", "in_PBE0-D3(BJ)": {"bond_lengths_Å": {"C–O": [1.12]}, "atoms_Å": "C 0.000 0.000 0.000; O -1.112 0.001 -0.160"}}], "relaxed_again_in_plane_waves": {"method": "From the same search, relaxed in rev-vdW-DF2 with the spin held, and with vibrations by finite differences. Its entropy is harmonic, at 1 bar, with softer modes raised to 50 cm⁻¹.", "species": [{"species": "NCCHO", "in_rev-vdW-DF2": {"spin": "singlet", "entropy_at_298_K_J_per_mol_K": 273, "wavenumbers_cm⁻¹_(imaginary_as_negative)": "205 270 606 897 962 1360 1708 2236 2866"}}]}, "notes_on_the_results": {"doubts": ["ωB97M-V's energy of NCCHO → HCO + CN is 28 kJ/mol above CCSD(T)'s 445 (both electronic), so the main value is unsure.", "CCSD(T) is unsure for CN, whose T1 diagnostic is 0.057."]}, "run_times": ["search over shapes, conformers and spins, with the learned potential OrbMol-v2, 6 runs (2 to 5 atoms): 9 to 18 s each on 4 vCPUs (AMD EPYC, Intel Xeon).", "rev-vdW-DF2 relaxations and vibrations in plane waves, in the DFT code (5 atoms): 298 s on 8 vCPUs (Intel Xeon).", "single points in four functionals in plane waves, in the DFT code, 9 runs (1 to 5 atoms): 54 to 180 s each on 8 vCPUs (AMD EPYC, Intel Xeon).", "PBE0-D3(BJ) relaxations and vibrations, in the DFT code, 7 runs (1 to 5 atoms): 3 to 99 s each on 4 vCPUs (AMD EPYC, Intel Xeon).", "single points in four functionals, with PBE0's charges and bond orders, in the DFT code, 8 runs (1 to 5 atoms): 4 to 48 s each on 4 vCPUs (AMD EPYC, Intel Xeon).", "survey of the ways to fall apart, with the learned potential OrbMol-v2 (5 atoms): 21 s on 4 vCPUs (Intel Xeon).", "CCSD(T) in a triple-zeta basis, and MP2 in a quadruple-zeta one, in the DFT code, 8 runs (1 to 5 atoms): 2 to 49 s each on 4 vCPUs (AMD EPYC, Intel Xeon).", "search for a saddle point, with the learned potential OrbMol-v2 (5 atoms): 39 s on 4 vCPUs (Intel Xeon).", "PBE0-D3(BJ) saddle search and vibrations, in the DFT code (5 atoms): 92 s on 4 vCPUs (Intel Xeon)."]}